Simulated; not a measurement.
{"formula": "Zr5Si3B", "space_group": "P6_3/mcm", "property": "optical response and colour of a metal", "method": {"name": "r²SCAN", "program": "dft", "known_error": "In our tests on 21 metals, its reflectance near 633 nm missed the measured one by 4 percentage points in the median, but by 19 to 28 in copper, TiN and AuAl₂, and in an earlier test by 38 in VN."}, "notes": ["The spectrum is that of independent particles, without local fields or spin–orbit coupling. The free electrons' damping isn't calculated, but taken as 0.1 eV. The transitions between bands are smeared by 0.1 eV, and their lifetimes, which would smooth peaks and dips, are left out.", "A reflectance is a flat surface's at normal incidence, and the colour is that of its mirror reflection in daylight. They and ε are means over polarisations. The film is free-standing and has that mean ε, and the sunlight is AM1.5G. The sphere is far smaller than the wavelength, and a value for a range is a mean over photon energy.", "The lowest plasmon is taken as the first energy at which ε₁ rises through zero with an ε₂ under 2, or under 5 if that zero is sharp. The strongest peak of energy loss can lie far higher. Over 8 eV ε₁ often grazes zero, so the plasmon can be many eV wide, and another zero could have counted. Its energy hasn't been tested against measurement."], "structure": {"cell": {"a": 8.059, "c": 5.614}, "sites": [["Zr", "4d", "1/3", "2/3", 0], ["Zr", "6g", 0.2442, 0, 0.25], ["Si", "6g", 0.6037, 0, 0.25], ["B", "2b", 0, 0, 0]], "relaxed_in": "r²SCAN", "starting_structure": "a guess, made by putting other elements into another crystal's structure, and relaxing or resizing it with learned potentials"}, "values": {"unscreened_plasma_energy_of_free_electrons_eV": 2.76, "least_unscreened_plasma_energy_over_polarisations_eV": 2.07, "polarisation_of_plasmon_and_onset": "along c", "lowest_plasmon_eV": 17.63, "interband_onset_eV": null, "reflectance_percent": {"450 nm": 49, "550 nm": 50, "633 nm": 48, "650 nm": 47}, "permittivity_at_633_nm": {"ε1": 11, "ε2": 19}, "interband_ε2": {"0.5 eV": 46, "0.75 eV": 25, "1 eV": 23, "1.25 eV": 19, "1.5 eV": 14, "2 eV": 19, "3 eV": 16, "5 eV": 12}, "colour_CIELAB": {"L*": 76, "a*": -2, "b*": 0, "C*": 2}, "sunlight_absorbed_by_an_opaque_piece_percent": 49, "daylight_through_a_10_nm_film_percent": 22, "width_of_hyperbolic_range_eV": 0.0, "absorption_of_a_small_sphere_in_water_um2_per_um3": {"400 to 700 nm": 11, "700 to 1350 nm": 6.1}, "mean_interband_ε2_from_800_to_2500_nm": 23}, "ground_state": {"method": "r²SCAN", "program": "dft", "energy_above_hull_meV_per_atom": 79, "magnetic_order": "none"}, "notes_on_the_results": {"notes": ["The free electrons' plasma energy is 2.76 eV (2.1 across c and 3.8 along c). The plasmon is given for light polarised along c, where the crystal conducts best. That polarisation's ε₁ first rises through zero at 1.33 eV, but with an ε₂ of 18 that is too damped to count as a plasmon. The lowest zero that is sharp, or has little loss, is the plasmon at 17.63 eV.", "Up to 8 eV, the mean ε₂ of the transitions between bands has a local peak of 21 at 2.3 eV. For light polarised along c, the ε₂ of the transitions between bands is already over 1 at 0.3 eV, the lowest energy that is looked at, so no onset is given. A clear window, in which it stays under 1 just above the plasmon, is looked for only where the plasmon lies under 5 eV.", "At 633 nm, depending on the polarisation, it reflects 47% across c and 50% along c, a contrast of 2 points by the unrounded values.", "The absorption of a small sphere of it in water has no strong, clear peak between 0.5 and 5 eV, but rises to 43 μm² per μm³ by 5 eV. The sphere's plasmon needs ε₁ near −3.5 and a small ε₂.", "From 0.46 eV to 1.33 eV, ε₁ is negative for one polarisation and positive for another, and that is the widest of several such stretches. But to count as hyperbolic it has to be larger in size than ε₂ in both, and no such range is 0.05 eV wide. Within that stretch it comes nearest at 0.88 eV, where ε is 6.8 + 29i across c and −19 + 16i along c."]}, "run_times": {"this_property": ["r²SCAN single point with independent-particle optics (18 atoms, 288 k-points, 221 bands, k·p interpolation between the k-points): 3.0 min on 4 vCPUs (Intel Xeon)."]}}